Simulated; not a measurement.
{"formula": "LaY2As3", "space_group": "P-3m1", "property": "plasma frequency and Fermi velocity", "method": {"name": "r²SCAN+rVV10", "program": "The DFT code and BoltzTraP2 26.3.1", "known_error": "In our tests on 28 metals, its plasma frequencies missed the measured ones by 13% in the median and were mostly too high, most of all in the magnets Fe and FeSn, at 1.7 and 2.6 times the measured."}, "notes": ["BoltzTraP2 interpolated the bands from 1103 irreducible k-points. The sums over the Fermi surface are at 300 K, without spin–orbit coupling. The plasma frequency is Drude's, unscreened. All electrons are taken to have one mean free path λ, which isn't calculated. Correlations that make electrons heavier are left out."], "caution": "Some of these results are doubtful; see the notes after them.", "values": {"plasma_frequency_eV": 1.35, "rms_fermi_velocity_1e5_m_per_s": 5.06, "resistivity_times_mean_free_path_1e-16_ohm_m2": 140}, "structure": {"cell": {"a": 4.193, "c": 10.272}, "sites": [["La", "1a", 0, 0, 0], ["Y", "2d", "1/3", "2/3", 0.3397], ["As", "1b", 0, 0, 0.5], ["As", "2d", "1/3", "2/3", 0.8212]], "relaxed_in": "r²SCAN+rVV10", "starting_structure": "a calculated one from the Open Quantum Materials Database"}, "ground_state": {"method": "r²SCAN+rVV10", "program": "dft", "energy_above_hull_meV_per_atom": 13, "magnetic_order": "none"}, "notes_on_the_results": {"notes": ["On their own k-mesh, these sums have 0.071 states per eV and atom at the Fermi level.", "The resistivity times λ is 140 × 10⁻¹⁶ Ω m² in the ab plane and 141 along c, with a harmonic mean of 140.", "In this method it has few carriers, whose number rests on a slight overlap of the bands, so these figures are only rough."]}, "run_times": {"this_property": ["r²SCAN+rVV10 single point with band energies (6 atoms, 400 k-points, bands at 68 k-points): 15 s on 4 vCPUs (AMD EPYC).", "r²SCAN+rVV10 single point with band energies, 6 runs (6 atoms, 400 k-points): from 6 s (bands at 168 k-points) to 16 s (bands at 1,103 k-points) on 16 vCPUs (AMD EPYC), summing to 57 s.", "BoltzTraP2, band interpolation and Boltzmann transport, 4 runs (6 atoms, 4 bands): from 3 s (68 irreducible k-points) to 13 s (1,103 irreducible k-points) on 4 vCPUs (AMD EPYC), summing to 25 s.", "Together these used 18 vCPU-minutes."]}}